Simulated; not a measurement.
{"formula": "Ta4BP", "space_group": "P4/mcc", "property": "optical response and colour of a metal", "method": {"name": "r²SCAN", "program": "dft", "known_error": "In our tests on 21 metals, its reflectance near 633 nm missed the measured one by 4 percentage points in the median, but by 19 to 28 in copper, TiN and AuAl₂, and in an earlier test by 38 in VN."}, "notes": ["The spectrum is that of independent particles, without local fields or spin–orbit coupling. The free electrons' damping isn't calculated, but taken as 0.1 eV. The transitions between bands are smeared by 0.1 eV, and their lifetimes, which would smooth peaks and dips, are left out.", "A reflectance is a flat surface's at normal incidence, and the colour is that of its mirror reflection in daylight. They and ε are means over polarisations. The film is free-standing and has that mean ε, and the sunlight is AM1.5G. The sphere is far smaller than the wavelength, and a value for a range is a mean over photon energy.", "The lowest plasmon is taken as the first energy at which ε₁ rises through zero with an ε₂ under 2, or under 5 if that zero is sharp. The strongest peak of energy loss can lie far higher. Over 8 eV ε₁ often grazes zero, so the plasmon can be many eV wide, and another zero could have counted. Its energy hasn't been tested against measurement."], "structure": {"cell": {"a": 5.856, "c": 5.063}, "sites": [["Ta", "8m", 0.1551, 0.321, 0], ["B", "2a", 0, 0, 0.25], ["P", "2c", 0.5, 0.5, 0.25]], "relaxed_in": "r²SCAN", "starting_structure": "a calculated one from the Alexandria database"}, "values": {"unscreened_plasma_energy_of_free_electrons_eV": 3.73, "least_unscreened_plasma_energy_over_polarisations_eV": 3.34, "polarisation_of_plasmon_and_onset": "along c", "lowest_plasmon_eV": 22.44, "interband_onset_eV": null, "reflectance_percent": {"450 nm": 51, "550 nm": 53, "633 nm": 55, "650 nm": 56}, "permittivity_at_633_nm": {"ε1": 2.4, "ε2": 25}, "interband_ε2": {"0.5 eV": 59, "0.75 eV": 47, "1 eV": 43, "1.25 eV": 37, "1.5 eV": 33, "2 eV": 24, "3 eV": 17, "5 eV": 12}, "colour_CIELAB": {"L*": 78, "a*": 1, "b*": 2, "C*": 3}, "sunlight_absorbed_by_an_opaque_piece_percent": 42, "daylight_through_a_10_nm_film_percent": 20, "width_of_hyperbolic_range_eV": 0.0, "absorption_of_a_small_sphere_in_water_um2_per_um3": {"400 to 700 nm": 12, "700 to 1350 nm": 4.0}, "mean_interband_ε2_from_800_to_2500_nm": 43}, "ground_state": {"method": "r²SCAN", "program": "dft", "energy_above_hull_meV_per_atom": 90, "magnetic_order": "none"}, "notes_on_the_results": {"notes": ["The free electrons' plasma energy is 3.73 eV (3.3 across c and 4.4 along c). The plasmon is given for light polarised along c, where the crystal conducts best. That polarisation's ε₁ first rises through zero at 0.86 eV, but with an ε₂ of 34 that is too damped to count as a plasmon. The lowest zero that is sharp, or has little loss, is the plasmon at 22.44 eV.", "For light polarised along c, the ε₂ of the transitions between bands is already over 1 at 0.3 eV, the lowest energy that is looked at, so no onset is given. A clear window, in which it stays under 1 just above the plasmon, is looked for only where the plasmon lies under 5 eV.", "At 633 nm, depending on the polarisation, it reflects 57% across c and 51% along c, a contrast of 6 points.", "The absorption of a small sphere of it in water has no strong, clear peak between 0.5 and 5 eV, but rises to 40 μm² per μm³ by 5 eV. The sphere's plasmon needs ε₁ near −3.5 and a small ε₂.", "From 6.89 eV to 7.95 eV, ε₁ is negative for one polarisation and positive for another, and that is the widest of several such stretches. But to count as hyperbolic it has to be larger in size than ε₂ in both, and no such range is 0.05 eV wide. Within that stretch it comes nearest at 7.44 eV, where ε is 1.0 + 9.0i across c and −1.8 + 9.9i along c."]}, "run_times": {"this_property": ["r²SCAN single point with independent-particle optics (12 atoms, 360 k-points, 180-point k-mesh for the optics, 156 bands, k·p interpolation between the k-points): 79 s on 4 vCPUs (Intel Xeon)."]}}